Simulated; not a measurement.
{"material": "amorphous Hf₅₈Lu₃₄Al₈ oxide", "family": "amorphous high-κ oxides", "design": {"base": "Hf", "second": "Al", "second_percent": 8, "third": "Lu", "third_percent": 34, "fourth": null, "fourth_percent": 0, "nitrogen": 0}, "nominal_atomic_percent": {"Al": 2.87, "Hf": 20.79, "Lu": 12.19, "O": 64.16}, "method": "One cell of this glass, which learned potentials quenched from the melt and DFT then relaxed. One cell's values scatter about the glass's. Springs kept the hot anions from pairing. So fast a quench leaves more disorder than a real glass has, and the composition may really crystallise or unmix. VASP then calculated the cells in r²SCAN+rVV10 at one k-point, without spin. A cell counts as relaxed if no force is over 0.15 eV/Å. A learned potential proposes how the ions follow a strain or a field, and directions in which it slides are pinned. That can leave one cell's modulus a fifth too high. The moduli are Voigt's averages, an upper bound. Neighbours are counted within 1.32 times the cation's usual distance to its three nearest anions, and their means are over the cations. The mean bond length averages each kind of bond's median. The formation energy is from the elements' crystals and molecules, whose runs had their own cutoff and k-meshes, with no correction. The electrons' responses are plain r²SCAN's. The spectrum is of independent electrons on a finer mesh, with the empty bands raised by HSE06's shift. Tauc's line is fitted where α is 30,000 to 200,000 per cm, and no gap is given where it ends well below the cells' lowest transitions. The index is at 633 nm, from ε∞ in a finite field, with that spectrum's dispersion.", "check_against_measurements": {"summary": "Against measurements on dense films and bulk glasses of oxides and oxynitrides, this method's mean error, and its root-mean-square error in a change, were: density 1% low and 5% (45 cases); Young's modulus 18% low and 21% (29 cases); index 1% high and 3% (34 cases); dielectric constant κ 3% low and 37% (76 cases); Tauc gap 13% low and 23% (31 cases, and 1 with no value). Over amorphous materials of all sorts, they were 1% high and 2% for 50 bond lengths, and 1% high and 13% for 53 coordination numbers. No formation energy or thermal conductivity was compared.", "properties": {"density": {"bar": "met", "least_change_taken_as_resolved": "12%"}, "Young's modulus": {"bar": "missed, with an error in a change of 21% (23% among films), against a bar of 11% and 64% for predicting no change", "least_change_taken_as_resolved": "26%"}, "refractive index": {"bar": "missed, with an error in a change of 4.1% among films, against a bar of 3.5% and 19% for predicting no change", "least_change_taken_as_resolved": "7%"}, "dielectric constant κ": {"bar": "missed, with an error in a change of 37% (45% among films), against a bar of 15% and 90% for predicting no change", "least_change_taken_as_resolved": "57%"}, "Tauc gap": {"bar": "missed, with an error in a change of 23%, against a bar of 9% and 39% for predicting no change", "least_change_taken_as_resolved": "26%"}, "mean bond length": {"bar": "missed, with an error in a change of 2.7% among films, against a bar of 2% and 22% for predicting no change", "least_change_taken_as_resolved": "4%"}, "mean coordination number": {"bar": "missed, with an error in a change of 13% (15% among films), against a bar of 10% and 69% for predicting no change", "least_change_taken_as_resolved": "17%"}}}, "atoms_in_the_cell": {"Al": 3, "Hf": 21, "Lu": 13, "O": 66}, "density_g_per_cm3": 9.302, "youngs_modulus_gpa": 160.117, "mean_coordination": 6.378, "mean_bond_length_angstrom": 2.145, "formation_energy_ev_per_atom": -3.731, "static_dielectric_constant": 17.325, "refractive_index": 2.048, "tauc_gap_ev": 5.466, "bulk_modulus_gpa": 141.336, "shear_modulus_gpa": 61.058, "electronic_dielectric_constant": 4.077, "hse06_gap_between_levels_at_gamma_ev": 5.253, "failures": [], "structure_from_the_learned_potential": {"cubic_cell_side_angstrom": 10.868, "positions_angstrom": {"Al": [[5.351, 8.415, 0.42], [6.578, 3.584, 2.081], [3.723, 8.969, 8.056]], "Hf": [[5.773, 10.773, 9.119], [1.444, 6.588, 3.418], [2.391, 8.639, 0.74], [6.542, 4.906, 4.71], [6.811, 8.809, 3.826], [0.195, 3.861, 4.953], [9.265, 5.078, 7.866], [9.638, 3.968, 2.127], [6.328, 2.977, 10.018], [2.761, 0.965, 6.692], [7.739, 6.717, 1.577], [0.518, 0.927, 2.159], [1.572, 3.076, 10.08], [8.674, 9.927, 7.042], [1.11, 9.115, 5.916], [0.484, 6.082, 0.194], [7.715, 2.249, 6.94], [8.611, 1.162, 3.727], [7.947, 8.149, 9.655], [0.026, 1.975, 7.557], [3.485, 0.739, 0.782]], "Lu": [[8.336, 10.69, 0.691], [0.58, 10.02, 9.357], [9.519, 7.013, 5.162], [5.315, 1.699, 4.182], [9.365, 2.573, 10.216], [6.482, 7.223, 6.781], [3.59, 9.767, 3.477], [2.846, 3.621, 2.636], [10.086, 8.968, 2.47], [4.096, 3.764, 7.343], [4.011, 5.252, 10.722], [1.324, 6.514, 7.974], [3.68, 6.467, 5.523]], "O": [[7.987, 0.571, 5.586], [4.69, 8.989, 9.521], [6.99, 9.357, 8.022], [4.986, 1.303, 10.431], [9.354, 3.052, 3.985], [7.938, 6.691, 8.272], [5.525, 10.312, 4.199], [5.316, 5.183, 6.27], [6.12, 1.719, 8.049], [1.727, 7.248, 5.817], [2.856, 5.354, 7.223], [8.034, 5.597, 5.943], [3.728, 1.41, 2.705], [10.486, 10.383, 0.834], [10.382, 0.119, 3.753], [1.185, 2.368, 5.921], [1.664, 1.596, 0.692], [10.474, 5.439, 3.7], [0.808, 2.895, 3.058], [9.545, 3.231, 6.516], [6.188, 8.056, 2.075], [7.94, 3.587, 8.68], [4.107, 10.705, 7.757], [7.554, 4.948, 2.813], [2.173, 4.882, 4.386], [4.478, 7.919, 6.888], [1.978, 8.73, 7.849], [3.123, 7.693, 3.577], [7.809, 8.579, 5.652], [5.168, 3.88, 3.39], [0.202, 1.355, 9.552], [3.886, 7.306, 0.509], [7.995, 3.582, 0.72], [3.168, 3.367, 0.447], [6.71, 9.62, 10.633], [1.958, 5.452, 1.746], [1.251, 7.816, 10.127], [8.523, 7.598, 3.277], [10.697, 3.65, 8.728], [5.948, 6.977, 4.594], [1.946, 5.161, 9.824], [2.43, 10.263, 10.408], [2.543, 10.402, 5.24], [0.227, 8.236, 4.181], [9.555, 5.831, 1.202], [6.952, 1.95, 2.743], [10.296, 6.164, 9.241], [2.415, 2.344, 8.288], [5.066, 4.241, 9.117], [0.016, 3.829, 0.46], [9.51, 1.742, 1.668], [6.597, 6.96, 10.738], [0.779, 7.636, 1.693], [4.268, 9.746, 1.311], [10.696, 5.545, 6.489], [10.16, 8.645, 6.644], [8.053, 10.214, 2.783], [0.846, 0.058, 7.247], [4.006, 2.179, 5.808], [5.584, 4.027, 0.731], [9.348, 9.483, 9.041], [6.758, 2.98, 5.376], [1.88, 10.19, 2.216], [8.797, 8.282, 0.655], [9.106, 0.967, 7.766], [7.605, 1.246, 10.178]]}}, "structure_relaxed_by_dft": {"cubic_cell_side_angstrom": 10.852, "positions_angstrom": {"Al": [[5.336, 8.426, 0.422], [6.576, 3.575, 2.084], [3.726, 8.969, 8.048]], "Hf": [[5.774, 10.779, 9.103], [1.455, 6.568, 3.394], [2.383, 8.65, 0.731], [6.554, 4.89, 4.706], [6.815, 8.792, 3.811], [0.189, 3.866, 4.961], [9.241, 5.074, 7.85], [9.649, 3.955, 2.132], [6.31, 2.987, 10.03], [2.756, 0.949, 6.682], [7.718, 6.694, 1.564], [0.512, 0.923, 2.172], [1.562, 3.064, 10.062], [8.662, 9.923, 7.045], [1.104, 9.106, 5.901], [0.469, 6.07, 0.181], [7.704, 2.256, 6.951], [8.597, 1.165, 3.737], [7.923, 8.142, 9.647], [0.03, 1.984, 7.535], [3.471, 0.787, 0.765]], "Lu": [[8.323, 10.691, 0.696], [0.571, 10.014, 9.352], [9.516, 7.012, 5.156], [5.308, 1.676, 4.186], [9.338, 2.571, 10.179], [6.478, 7.217, 6.77], [3.582, 9.748, 3.46], [2.856, 3.6, 2.642], [10.082, 8.949, 2.45], [4.108, 3.736, 7.348], [3.989, 5.258, 10.728], [1.321, 6.511, 7.958], [3.687, 6.441, 5.493]], "O": [[7.989, 0.576, 5.599], [4.685, 8.983, 9.517], [6.973, 9.356, 8.009], [4.992, 1.309, 10.426], [9.34, 3.049, 3.995], [7.919, 6.67, 8.273], [5.522, 10.29, 4.191], [5.33, 5.166, 6.274], [6.082, 1.755, 8.036], [1.734, 7.243, 5.807], [2.853, 5.33, 7.211], [8.043, 5.573, 5.941], [3.689, 1.384, 2.723], [10.476, 10.371, 0.809], [10.36, 0.112, 3.768], [1.189, 2.377, 5.9], [1.629, 1.597, 0.7], [10.476, 5.433, 3.683], [0.794, 2.896, 3.045], [9.535, 3.23, 6.506], [6.173, 8.051, 2.068], [7.927, 3.597, 8.667], [4.108, 10.701, 7.749], [7.558, 4.932, 2.816], [2.188, 4.876, 4.379], [4.47, 7.91, 6.884], [1.986, 8.739, 7.833], [3.135, 7.666, 3.555], [7.815, 8.575, 5.64], [5.171, 3.866, 3.397], [0.211, 1.368, 9.535], [3.875, 7.318, 0.524], [7.963, 3.557, 0.72], [3.187, 3.289, 0.426], [6.689, 9.617, 10.636], [1.99, 5.426, 1.718], [1.248, 7.812, 10.102], [8.511, 7.571, 3.264], [10.677, 3.656, 8.704], [5.956, 6.952, 4.579], [1.94, 5.143, 9.814], [2.428, 10.286, 10.395], [2.538, 10.385, 5.228], [0.251, 8.225, 4.169], [9.532, 5.807, 1.197], [6.947, 1.932, 2.723], [10.269, 6.16, 9.23], [2.398, 2.332, 8.271], [5.066, 4.258, 9.126], [0.009, 3.83, 0.448], [9.499, 1.737, 1.678], [6.565, 6.948, 10.718], [0.779, 7.598, 1.677], [4.249, 9.758, 1.303], [10.691, 5.532, 6.472], [10.149, 8.628, 6.648], [8.052, 10.193, 2.792], [0.83, 0.063, 7.222], [3.993, 2.167, 5.797], [5.564, 4.047, 0.764], [9.319, 9.483, 9.036], [6.776, 2.957, 5.352], [1.834, 10.146, 2.22], [8.784, 8.252, 0.649], [9.091, 0.984, 7.779], [7.575, 1.237, 10.123]]}}, "run_times": ["melt and quench on the learned potential PET-MAD-S 1.6 (with VASP's single points, to correct its pressure), 6 runs (98 to 103 atoms): 6,688 to 10,216 s each on 4 vCPUs (AMD EPYC).", "r²SCAN+rVV10 relaxation in VASP, 6 runs (98 to 103 atoms): 1,171 to 6,440 s each on 16 vCPUs (AMD EPYC, Intel Xeon).", "r²SCAN response to a field in VASP, 4 runs (98 to 103 atoms): 3,020 to 4,258 s each on 16 vCPUs (AMD EPYC).", "r²SCAN+rVV10 force constants in VASP, 4 runs (98 to 103 atoms): 1,193 to 2,186 s each on 16 vCPUs (AMD EPYC, Intel Xeon).", "r²SCAN+rVV10 elastic constants in VASP, 6 runs (98 to 103 atoms): 1,827 to 3,793 s each on 16 vCPUs (AMD EPYC).", "HSE06 levels in VASP, 4 runs (98 to 103 atoms): 510 to 1,032 s each on 16 vCPUs (AMD EPYC).", "r²SCAN optical spectrum in VASP, 4 runs (98 to 103 atoms): 1,170 to 2,197 s each on 16 vCPUs (AMD EPYC, Intel Xeon)."]}